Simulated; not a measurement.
{"formula": "TiCo6Si6", "space_group": "P6/mmm", "property": "Bader charges", "method": {"name": "r²SCAN, with Bader's analysis of the density", "program": "our DFT code", "known_error": "In our tests on over 100 crystals, our DFT code's and VASP's mean charges of an element differed by 0.01 e in the median, and by about 0.3 e at most, in perchlorates, where our DFT code's match a calculation with all the electrons."}, "notes": ["Sites are numbered by element in the order of the structure's list, and are given only where an element's atoms differ by 0.05 e or more.", "A Bader charge is not an oxidation state: in a salt it's usually smaller, and in an alloy it also counts how the atoms share the space.", "Our own script averages the atoms' charges, and gives any maximum of the density on a bond between two like atoms of a non-metal or metalloid to those atoms.", "Electrons between the atoms, as in an electride, count as an atom's unless the density has a maximum there.", "The remaining notes are on the crystal's structure and ground state.", "r²SCAN puts the magnetic metals Cr, Fe and Co too low in energy beside many of their compounds, so one that has been made can seem unstable, most of all where that element is among its competing phases.", "r²SCAN can give a metal moments that are too large, or that the real one lacks, and can choose the wrong order."], "caution": "The crystal's structure or ground state is in some doubt; see the notes after the results.", "structure": {"cell": {"a": 4.814, "c": 7.41}, "sites": [["Ti", "1a", 0, 0, 0], ["Co", "6i", 0.5, 0, 0.2491], ["Si", "2c", "1/3", "2/3", 0], ["Si", "2d", "1/3", "2/3", 0.5], ["Si", "2e", 0, 0, 0.3395]], "relaxed_in": "r²SCAN", "starting_structure": "a guess, made by putting other elements into a known structure and scaling its cell"}, "values": {"mean_charges_e": {"Ti": 1.43, "Co": -0.48, "Si": 0.24}, "charges_of_unlike_sites_e": {"Si1": 0.06, "Si2": 0.54, "Si3": 0.13}, "mean_basin_volumes_Å3": {"Ti": 9.7, "Co": 11.1, "Si": 12.0}}, "ground_state": {"method": "r²SCAN", "program": "our DFT code", "energy_above_hull_meV_per_atom": 102, "magnetic_order": "ferromagnetic", "kind_of_order_is_decided_in_this_method": false}, "notes_on_the_results": {"notes": ["The remaining notes are on the crystal's structure and ground state.", "The magnetic order is undecided, since the lowest states are too close to rank with confidence."]}, "run_times": {"this_property": ["Our DFT code, r²SCAN single point with Bader charges (13 atoms, 1,152 k-points, spin-polarised): 32 s on 16 vCPUs (AMD EPYC)."]}}